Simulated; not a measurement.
{"material": "amorphous SiO₂/largely crystalline HfO₂ with an oxide layer of 50% Ca and 50% Na", "family": "dipole layers between amorphous silica and largely crystalline hafnia", "design": {"dopant": "Na", "codopant": "Ca", "share": 50}, "added_cations_1e14_per_cm2": {"Ca": 3.63, "Na": 3.63}, "method": "Learned potentials made this structure. NEP89 quenched the two films, and PET-MAD relaxed them, and then, with every mass set to 25 u, melted the middle of the stack at 5000 K, held it at 3200 K for 4.5 ps, cooled it to 1400 K in 9 ps and then to 100 K, and relaxed it. r²SCAN at 500 eV (PAW, Γ point, dipole correction) then relaxed it for up to 12 steps, towards 0.12 eV/Å. Atoms tagged 0 stayed where the potentials put them, and those tagged 2 moved as one body. The undoped stacks' and crystalline oxides' values were calculated beforehand in the DFT code, with the same PAW files. A threshold shift is the vacuum step of a blank, which is the same stack with a layer of HfO₂, less this stack's.", "check_against_measurements": "This method missed its check: for six elements, differences between mean shifts were 0.32 V off, where 0.25 was allowed and predicting no change gives 0.44. That supports a large change's direction, and not its size. The other quantities are unchecked. No measured shift was compared for Ca. No measured shift was compared for Na.", "limits": "There is no silicon channel, gate metal or fixed charge, and the layer was put at the interface by hand. The potentials have no explicit long-range electrostatics. PET-MAD's energies favour large dipoles more than r²SCAN's do, so it probably exaggerates differences between layers. The slab's free faces can set its gap. The melt's height is fixed by an assumed volume for each oxide, which the added thickness mostly repeats.", "note": "This is one small glass. Its step scatters from glass to glass by 0.6 to 1.2 V, depending on the layer, so only the mean of many is a prediction. A state's shares are as the DFT code divides it among the atoms, and another division would give other shares.", "zero_of_the_shifts": "The blank only adds HfO₂ to HfO₂, which should shift nothing, yet its vacuum step lies 0.26 ± 0.05 V from that of the stack with no layer, for an unknown cause. So the zero of these shifts is unsure by about that much, and those from the blank were mostly more negative than the measured ones.", "threshold_shift_of_all_cells_V": {"mean": -1.185, "standard_error": 0.087, "cells": 128, "mean_from_the_stack_with_no_layer": -0.92}, "r2SCAN": {"vacuum_step_hafnia_less_silica_eV": -0.716, "slab_gap_eV": 2.918, "highest_filled_state_shares": {"Si": 0.0, "O": 0.94, "Hf": 0.03, "Na": 0.01, "Ca": 0.01}, "lowest_empty_state_shares": {"Si": 0.0, "O": 0.45, "Hf": 0.55, "Na": 0.0, "Ca": 0.0}, "threshold_shift_V": -0.444, "largest_force_left_eV_per_angstrom": 0.242, "dopants": {"Ca": {"effective_coordination_number": 4.78, "oxygen_bond_angstrom": 2.351, "share_of_its_oxygens_on_Si": 0.3, "share_of_its_oxygens_on_Hf": 0.85}, "Na": {"effective_coordination_number": 4.37, "oxygen_bond_angstrom": 2.407, "share_of_its_oxygens_on_Si": 0.56, "share_of_its_oxygens_on_Hf": 0.62}}, "Si_O_Si_bridges": 44, "oxygens_on_one_Si": 9, "O_O_bonds": 0}, "structure_from_the_learned_potentials": {"cell_angstrom": [10.5, 10.5, 29.0], "elements": "Si Si O O Si O Si O Si Si O O O O O O Si O O Si O O Si O O O O O Si O O O O Si O O Si Si O O Si O Si Si O O Si Si O O O O O O Si O O O O O O O Si O O Si O Si Si O O Si O O O O O O Hf O Hf O O O Hf O O O O O O O Hf O O Hf O O O Hf O Hf Hf Hf Hf O Hf O Hf Hf O Hf O O O O O Hf O O Hf Hf O O Hf Hf O O O O O O O O O Hf Hf O O O Hf O Hf Hf Na O Ca Na O Na Ca O Ca Na O O O Ca", "tags": "01010000111000011101111001001111111001100001110001010110001110011110111022211112211121111122122211112122122121122121211221212111121112221121111211111111111111", "positions_angstrom": [[4.026, 0.804, 6.301], [8.317, 2.452, 12.25], [7.85, 9.579, 5.455], [7.704, 6.844, 10.157], [6.425, 9.243, 6.212], [7.815, 1.216, 8.669], [9.622, 6.257, 6.13], [5.628, 2.714, 8.948], [4.687, 7.817, 11.019], [2.813, 2.51, 10.801], [1.055, 5.501, 11.894], [0.784, 2.546, 5.61], [5.471, 4.987, 5.661], [0.204, 5.222, 5.43], [9.85, 6.064, 7.749], [5.274, 7.61, 9.509], [6.738, 1.86, 9.768], [2.027, 9.946, 9.749], [6.724, 6.075, 7.722], [6.407, 6.465, 9.248], [10.38, 4.337, 9.85], [3.673, 3.82, 10.391], [0.365, 4.079, 11.374], [9.876, 7.841, 5.783], [8.093, 5.905, 5.62], [4.272, 9.339, 11.309], [2.8, 4.302, 5.549], [1.184, 4.244, 7.623], [7.576, 7.179, 11.757], [5.942, 0.738, 10.615], [1.49, 6.292, 9.412], [2.197, 1.997, 9.405], [7.672, 2.781, 13.681], [4.768, 4.043, 9.23], [5.762, 5.125, 9.886], [3.598, 0.368, 7.834], [8.024, 10.09, 8.578], [1.826, 6.659, 10.974], [5.936, 7.423, 12.045], [4.524, 2.376, 6.145], [1.084, 0.961, 5.913], [5.212, 10.276, 5.828], [9.383, 9.387, 6.025], [8.762, 9.891, 11.336], [8.472, 2.393, 16.606], [3.686, 1.456, 11.62], [1.238, 4.073, 6.011], [2.177, 0.593, 8.623], [4.113, 4.438, 7.802], [7.568, 8.475, 17.662], [6.049, 7.687, 5.814], [3.437, 6.779, 11.235], [2.629, 0.649, 5.432], [7.82, 9.566, 10.071], [6.198, 9.584, 17.451], [6.734, 9.429, 7.815], [9.28, 9.691, 7.63], [1.032, 0.646, 7.501], [7.478, 2.801, 10.885], [1.588, 3.048, 11.702], [1.233, 8.057, 11.452], [10.432, 10.447, 5.332], [4.257, 4.004, 6.244], [8.664, 0.832, 12.088], [9.679, 3.38, 12.205], [1.194, 9.673, 11.148], [10.171, 9.858, 10.604], [0.467, 5.274, 8.643], [4.858, 0.317, 11.763], [8.09, 6.044, 12.711], [1.385, 0.025, 12.449], [6.55, 6.152, 6.128], [5.533, 9.773, 22.857], [7.999, 8.354, 21.514], [2.983, 9.897, 22.97], [2.749, 4.533, 17.345], [8.705, 2.826, 19.484], [0.363, 1.144, 21.021], [1.64, 2.742, 17.063], [0.006, 9.924, 23.013], [9.835, 1.35, 22.66], [0.326, 1.204, 17.81], [7.689, 6.504, 19.544], [10.356, 8.918, 17.759], [9.602, 4.688, 22.527], [8.375, 10.143, 19.661], [8.359, 8.588, 12.268], [2.445, 9.972, 19.328], [0.388, 2.856, 15.43], [0.255, 4.705, 20.87], [3.094, 6.554, 22.897], [8.023, 4.502, 21.343], [3.926, 1.275, 19.156], [0.598, 3.013, 22.806], [8.468, 6.38, 22.988], [6.754, 9.958, 21.287], [0.089, 4.11, 17.786], [0.05, 5.747, 15.459], [5.32, 5.09, 20.785], [4.414, 3.991, 16.081], [5.563, 1.298, 21.051], [3.738, 8.334, 18.944], [4.238, 8.236, 22.408], [1.928, 3.009, 21.281], [8.881, 1.269, 18.374], [2.751, 8.263, 20.994], [1.639, 9.96, 21.363], [5.27, 8.036, 17.607], [4.29, 1.05, 22.661], [1.489, 10.01, 17.304], [7.205, 0.473, 17.484], [9.66, 8.029, 22.565], [0.408, 6.44, 22.869], [5.35, 8.334, 20.683], [2.828, 4.801, 21.053], [5.185, 5.321, 17.659], [5.816, 1.74, 23.668], [3.888, 4.616, 19.095], [4.874, 2.894, 18.639], [8.685, 2.96, 23.369], [6.964, 6.328, 21.47], [9.147, 4.802, 19.225], [8.074, 0.87, 21.939], [2.406, 2.936, 19.314], [4.357, 4.937, 22.562], [6.77, 6.516, 17.329], [2.63, 8.288, 17.259], [10.22, 6.546, 19.076], [2.891, 6.499, 19.285], [3.514, 3.014, 22.731], [0.228, 8.289, 20.937], [2.91, 2.841, 15.446], [4.338, 5.258, 14.655], [5.586, 6.766, 22.844], [2.768, 1.145, 21.139], [1.721, 6.464, 21.299], [7.235, 1.263, 15.507], [1.695, 10.372, 15.431], [6.046, 4.293, 23.348], [5.149, 10.165, 18.711], [9.544, 4.176, 16.063], [5.709, 9.987, 15.917], [9.071, 8.292, 19.067], [6.875, 2.807, 22.429], [9.483, 7.187, 14.156], [5.621, 2.575, 15.464], [6.438, 4.991, 13.768], [1.909, 4.48, 14.102], [8.209, 5.057, 17.444], [4.227, 7.438, 15.594], [3.876, 0.802, 15.033], [6.861, 6.502, 15.425], [0.122, 0.806, 14.171], [6.795, 9.08, 14.084], [8.528, 0.064, 14.735], [3.001, 1.122, 17.4], [5.357, 0.252, 13.264], [1.204, 6.412, 17.397]]}, "structure_after_r2SCAN": {"cell_angstrom": [10.5, 10.5, 29.0], "elements": "Si Si O O Si O Si O Si Si O O O O O O Si O O Si O O Si O O O O O Si O O O O Si O O Si Si O O Si O Si Si O O Si Si O O O O O O Si O O O O O O O Si O O Si O Si Si O O Si O O O O O O Hf O Hf O O O Hf O O O O O O O Hf O O Hf O O O Hf O Hf Hf Hf Hf O Hf O Hf Hf O Hf O O O O O Hf O O Hf Hf O O Hf Hf O O O O O O O O O Hf Hf O O O Hf O Hf Hf Na O Ca Na O Na Ca O Ca Na O O O Ca", "tags": "01010000111000011101111001001111111001100001110001010110001110011110111022211112211121111122122211112122122121122121211221212111121112221121111211111111111111", "positions_angstrom": [[4.026, 0.804, 6.301], [8.298, 2.481, 12.244], [7.85, 9.579, 5.455], [7.696, 6.843, 10.106], [6.425, 9.243, 6.212], [7.815, 1.216, 8.669], [9.622, 6.257, 6.13], [5.628, 2.714, 8.948], [4.644, 7.81, 10.922], [2.849, 2.497, 10.802], [1.026, 5.456, 11.831], [0.784, 2.546, 5.61], [5.471, 4.987, 5.661], [0.204, 5.222, 5.43], [9.85, 6.064, 7.749], [5.231, 7.594, 9.418], [6.725, 1.842, 9.76], [1.948, 9.971, 9.762], [6.724, 6.075, 7.722], [6.389, 6.461, 9.229], [10.345, 4.308, 9.797], [3.697, 3.824, 10.419], [0.366, 4.038, 11.298], [9.876, 7.841, 5.783], [8.093, 5.905, 5.62], [4.213, 9.333, 11.193], [2.8, 4.302, 5.549], [1.184, 4.244, 7.623], [7.534, 7.122, 11.71], [5.969, 0.68, 10.59], [1.491, 6.284, 9.393], [2.267, 2.003, 9.384], [7.697, 2.955, 13.662], [4.764, 4.042, 9.23], [5.754, 5.127, 9.888], [3.598, 0.368, 7.834], [8.024, 10.09, 8.578], [1.805, 6.629, 10.963], [5.881, 7.416, 11.935], [4.524, 2.376, 6.145], [1.084, 0.961, 5.913], [5.212, 10.276, 5.828], [9.383, 9.387, 6.025], [8.695, 9.868, 11.409], [7.826, 1.578, 16.303], [3.755, 1.453, 11.609], [1.238, 4.073, 6.011], [2.177, 0.593, 8.623], [4.113, 4.438, 7.802], [6.933, 7.709, 17.361], [6.049, 7.687, 5.814], [3.418, 6.765, 11.191], [2.629, 0.649, 5.432], [7.907, 9.552, 10.057], [5.54, 8.761, 17.169], [6.734, 9.429, 7.815], [9.28, 9.691, 7.63], [1.032, 0.646, 7.501], [7.422, 2.794, 10.899], [1.572, 2.995, 11.645], [1.218, 8.032, 11.422], [10.432, 10.447, 5.332], [4.257, 4.004, 6.244], [8.485, 0.816, 12.19], [9.685, 3.33, 12.12], [1.276, 9.656, 11.242], [10.208, 9.994, 10.95], [0.467, 5.274, 8.643], [4.872, 0.252, 11.724], [7.868, 5.942, 12.676], [1.669, -0.1, 12.572], [6.55, 6.152, 6.128], [4.966, 8.949, 22.503], [7.432, 7.53, 21.16], [2.416, 9.073, 22.616], [2.171, 3.753, 16.989], [8.121, 1.983, 19.171], [-0.197, 0.327, 20.674], [1.02, 1.986, 16.756], [-0.561, 9.101, 22.659], [9.268, 0.526, 22.306], [-0.296, 0.375, 17.43], [7.071, 5.718, 19.161], [9.717, 8.027, 17.37], [9.034, 3.864, 22.174], [7.8, 9.322, 19.31], [8.333, 8.494, 12.217], [1.802, 9.147, 18.987], [-0.217, 2.07, 15.114], [-0.302, 3.862, 20.524], [2.527, 5.73, 22.544], [7.456, 3.678, 20.99], [3.29, 0.465, 18.788], [0.031, 2.189, 22.453], [7.9, 5.556, 22.634], [6.187, 9.134, 20.933], [-0.529, 3.276, 17.453], [-0.56, 4.921, 15.207], [4.751, 4.269, 20.431], [3.851, 3.298, 15.646], [4.995, 0.474, 20.698], [3.108, 7.509, 18.618], [3.671, 7.413, 22.055], [1.36, 2.185, 20.927], [8.254, 0.48, 17.999], [2.183, 7.44, 20.64], [1.072, 9.136, 21.01], [4.648, 7.209, 17.31], [3.722, 0.226, 22.307], [0.843, 9.162, 17.009], [6.492, -0.317, 17.216], [9.093, 7.205, 22.211], [-0.16, 5.616, 22.515], [4.783, 7.503, 20.34], [2.261, 3.978, 20.7], [4.604, 4.505, 17.289], [5.248, 0.917, 23.315], [3.315, 3.792, 18.733], [4.288, 2.065, 18.356], [8.118, 2.136, 23.015], [6.397, 5.505, 21.117], [8.59, 3.937, 18.815], [7.506, 0.046, 21.585], [1.802, 2.125, 18.945], [3.79, 4.114, 22.209], [6.175, 5.73, 17.045], [2.015, 7.451, 16.949], [9.619, 5.72, 18.798], [2.288, 5.665, 18.955], [2.947, 2.19, 22.378], [-0.342, 7.474, 20.587], [2.345, 2.086, 15.115], [3.835, 4.618, 14.262], [5.019, 5.942, 22.491], [2.201, 0.322, 20.786], [1.154, 5.64, 20.946], [6.472, 0.4, 15.262], [1.049, 9.39, 15.118], [5.479, 3.469, 22.995], [4.483, 9.326, 18.404], [8.814, 3.347, 15.571], [5.034, 9.177, 15.624], [8.458, 7.469, 18.757], [6.308, 1.983, 22.076], [8.919, 6.781, 14.551], [5.206, 2.019, 15.129], [5.997, 4.738, 13.372], [1.241, 3.824, 14.019], [7.619, 4.276, 17.043], [3.608, 6.781, 15.297], [3.041, 0.035, 14.548], [6.299, 6.002, 15.146], [-0.45, 0.068, 14.101], [6.375, 8.209, 14.095], [7.956, -0.644, 14.582], [2.357, 0.306, 17.032], [5.364, 0.03, 13.214], [0.59, 5.542, 17.112]]}, "run_times": ["melt and quench of 2 cells with the learned potential PET-MAD, 64 runs (158 atoms): 2,185 to 5,118 s each on 4 vCPUs (AMD EPYC, Intel Xeon).", "r²SCAN relaxation, 128 runs (158 atoms): 114 to 1,376 s each on 16 vCPUs (AMD EPYC, Intel Xeon).", "HSE06 single point, 4 runs (158 atoms): 381 to 628 s each on 16 vCPUs (AMD EPYC)."]}